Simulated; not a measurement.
{"formula": "Ca2HfPt7P3", "space_group": "I-4m2", "property": "relaxed structure and formation energy", "method": {"name": "r²SCAN", "program": "our DFT code", "known_error": "On compounds other than oxides and halides in our tests, it missed measured formation enthalpies by 0.06 eV per atom and volumes by 1.6% on average. Its competing phases and elements may have used any of our builds. Put on one zero, their energies agreed within 0.13 meV per atom in nine of ten, but about one magnetic run in fifty ended in another state."}, "notes": ["A learned potential took the relaxation's first steps, and DFT finished it. No distortion of lower symmetry was looked for, except any that an order of spins or orbitals brings, so the crystal may be unstable against one.", "The values with spin–orbit coupling rest on a further run, with no atom moved. All the others leave it out. In our tests on six compounds, our DFT code and VASP differed by 0.01 eV per atom on average in the coupling's effect on the formation energy.", "The hull is built from a list of measured and predicted phases of these elements, in the same method. Most of those were relaxed by a learned potential and then loosely by DFT, which in a few left the potential's cell as it was.", "In our tests the cohesive energies of 22 transition metals missed by 0.4 eV per atom on average, and a compound carries its elements' errors in proportion.", "The states at the Fermi level are averaged over about 0.1 eV.", "A label such as Pt1 counts that element's sites, in the structure's order.", "Our list of phases has no other structure of this formula, so none was compared."], "values": {"formation_energy_eV_per_atom": -1.128, "energy_above_hull_meV_per_atom": 0, "cohesive_energy_eV_per_atom": 5.78, "band_gap_eV": 0.0, "states_at_fermi_level_per_eV_per_atom": 0.32, "unenhanced_sommerfeld_coefficient_mJ_per_K2_per_mol_of_atoms": 0.75, "density_g_per_cm3": 12.76, "volume_Å3_per_atom": 17.19, "magnetic_order": "none", "formation_energy_with_spin_orbit_eV_per_atom": -1.099, "band_gap_with_spin_orbit_eV": 0.0, "states_at_fermi_level_with_spin_orbit_per_eV_per_atom": 0.34, "dimensions_of_bonding": 3, "is_polar": false, "nearest_neighbours_Å": {"Pt–P": 2.29, "Hf–Pt": 2.83, "Pt–Pt": 2.83, "Ca–P": 3.02}, "neighbours": {"Ca": "6 P (2 at 3.02 and 4 at 3.11 Å) and 4 Pt at 3.07 Å [CaP₆ trigonal prism]", "Hf": "12 Pt (4 at 2.83, 4 at 2.85 and 4 at 2.87 Å) [cuboctahedron]", "Pt1": "8 Pt (4 at 2.83 and 4 at 2.85 Å) and 4 Hf at 2.87 Å [cuboctahedron]", "Pt2": "3 P (1 at 2.29 and 2 at 2.33 Å) [PtP₃ trigonal plane]", "Pt3 and Pt4": "2 P at 2.44 to 2.46 Å (111 to 112° apart), 2 Hf at 2.83 to 2.85 Å and 6 Pt at 2.83 to 2.87 Å", "P1": "4 Pt at 2.33 Å and 4 Ca at 3.02 Å", "P2": "5 Pt (1 at 2.29, 2 at 2.44 and 2 at 2.46 Å) and 4 Ca at 3.11 Å"}, "lowest_mixture_of_other_formulas": [{"formula": "HfPt3", "space_group": "P6_3/mmc", "share_of_atoms": 0.308, "formation_energy_eV_per_atom": -1.15, "structure_is_from": "the Materials Project"}, {"formula": "CaPt3P", "space_group": "P4/nmm", "share_of_atoms": 0.269, "formation_energy_eV_per_atom": -0.967, "structure_is_by_analogy": true}, {"formula": "CaPtP", "space_group": "Pmc2_1", "share_of_atoms": 0.254, "formation_energy_eV_per_atom": -1.29, "structure_is_from": "the Materials Project"}, {"formula": "CaPt4P6", "space_group": "C2/c", "share_of_atoms": 0.169, "formation_energy_eV_per_atom": -0.937, "structure_is_by_analogy": true}], "energy_above_that_mixture_meV_per_atom": -28}, "structure": {"cell": {"a": 4.053, "c": 27.217}, "sites": [["Ca", "4e", 0, 0, 0.1679], ["Hf", "2a", 0, 0, 0], ["Pt", "2b", 0, 0, 0.5], ["Pt", "4e", 0, 0, 0.2921], ["Pt", "4f", 0, 0.5, 0.0727], ["Pt", "4f", 0, 0.5, 0.5738], ["P", "2c", 0, 0.5, 0.25], ["P", "4e", 0, 0, 0.3763]], "relaxed_in": "r²SCAN", "before_relaxation": {"source": "a calculated one, made by putting other elements into a structure from the Materials Project or the Crystallography Open Database and relaxing it with the learned potential PET-OMat", "space_group": "I-4m2", "cell": {"a": 4.086, "c": 27.271}, "sites": [["Ca", "4e", 0, 0, 0.1682], ["Hf", "2a", 0, 0, 0], ["Pt", "2b", 0, 0, 0.5], ["Pt", "4e", 0, 0, 0.2918], ["Pt", "4f", 0, 0.5, 0.0735], ["Pt", "4f", 0, 0.5, 0.574], ["P", "2c", 0, 0.5, 0.25], ["P", "4e", 0, 0, 0.3766]]}}, "notes_on_the_results": {"notes": ["Through its 6 P, Ca shares faces with 2 Ca, edges with 2 Ca and 9 Pt, and corners with 8 Ca (Ca–P–Ca 123 to 134°) and 10 Pt. Through its 3 P, Pt2 shares edges with 5 Ca, and corners with 2 Ca and 10 Pt (Pt–P–Pt 104 to 124°). Through their 2 P, Pt3 and Pt4 each share edges with 2 Ca, and corners with 4 Ca and 8 Pt (Pt–P–Pt 72 to 124°). That count leaves out Hf.", "The formation energy is relative to fcc Ca, hcp Hf, fcc Pt and black P (measured enthalpies usually start from red P or else from white P, which lies higher).", "The relaxed crystal is itself among the listed phases, one built by analogy with a form of Ca₂ScPt₇P₃.", "No lower state came from starting with parallel spins."]}, "run_times": {"relaxation_and_ground_state": ["The learned potential PET-MAD, first guess at the structure, which DFT may not use (13 atoms): 15 s on 4 vCPUs (Intel Xeon).", "Our DFT code, r²SCAN single point, 5 runs (13 atoms): from 14 s (144 k-points, light settings) to 30 s (400 k-points) on 4 vCPUs (AMD EPYC), summing to 2.0 min.", "Our DFT code, r²SCAN relaxation, 2 runs (13 atoms): 16 s (243 k-points, 6 steps) and 20 s (400 k-points, 4 steps) on 16 vCPUs (AMD EPYC).", "Our DFT code, r²SCAN single point with band energies (13 atoms, 200 k-points, bands at 106 k-points): 20 s on 16 vCPUs (AMD EPYC).", "Our DFT code, r²SCAN single point with density of states (13 atoms, 147 k-points, 1,176-point k-mesh for the density of states): 21 s on 16 vCPUs (AMD EPYC).", "Our DFT code, r²SCAN+SOC single point with density of states (13 atoms, 147 k-points, 1,176-point k-mesh for the density of states): 55 s on 16 vCPUs (AMD EPYC).", "Together these used 44 vCPU-minutes."]}}